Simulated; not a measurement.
{"formula": "MgSiN2", "space_group": "Pna2_1", "property": "surface energy and band edges", "of": {"face": "(1 1 0)", "terminations": ["MgN, with MgN at 0.35 Å beneath it as cut", "Mg, with N at 0.23 Å beneath it as cut"]}, "method": {"name": "r²SCAN on a slab", "program": "dft"}, "notes": ["The cut breaks 9.6 Mg–N (2.07 to 2.10 Å) and 4.8 Si–N (1.76 Å) bonds per nm², for the two new faces together.", "The slab's two sides differ, so its energy and stress are their means, and any pair of numbers is in the order of the terminations.", "The slab is bare and stoichiometric. A learned potential (PET-OMat) chose its cut.", "The remaining notes are on the crystal's structure and ground state.", "The gap in r²SCAN is typically 20 to 30% too narrow, by our tests."], "caution": "Some of these results are doubtful; see the notes after them.", "structure": {"cell": {"a": 5.271, "b": 6.454, "c": 4.985}, "sites": [["Mg", "4a", 0.0846, 0.1228, 0], ["Si", "4a", 0.0701, 0.6255, 0.0124], ["N", "4a", 0.0484, 0.5953, 0.3594], ["N", "4a", 0.1094, 0.1557, 0.423]], "relaxed_in": "r²SCAN", "starting_structure": "a calculated one from the Materials Project", "slab": {"atoms": 80, "thickness_A": 20.4, "surface_cell": {"a": 4.98, "b": 8.33, "gamma": 90.0}}}, "values": {"mean_surface_energy_J_per_m2": null, "ionisation_energy_eV": null, "electron_affinity_eV": null}, "ground_state": {"method": "r²SCAN", "program": "dft", "energy_above_hull_meV_per_atom": 0, "magnetic_order": "none"}, "notes_on_the_results": {"notes": ["As cut, the slab has an electric field inside, from a polar cut or from charge that passes between its sides, and it wasn't relaxed. Another termination of this face needn't have one. Such a field tilts a slab's levels, and makes its energy depend on its thickness. So its figures are unreliable, and none is given as a value.", "The remaining notes are on the crystal's structure and ground state.", "Learned potentials relaxed some other structures of this formula and put them higher, and DFT didn't calculate them, so one may still be lower."], "on_the_method": {"known_error": "None applies, since it gives no value."}}, "run_times": {"this_property": ["The learned potential PET-OMat, screening and relaxations of candidate slabs, 3 runs (at most 128 atoms): from 92 s (1 face) to 8.1 min (13 faces) on 16 vCPUs, summing to 12 min.", "r²SCAN relaxation in a fixed cell, 6 runs (cell with vacuum): from 24 s (32 atoms, 16 k-points, 4 steps) to 2.6 min (48 atoms, 8 k-points, 4 steps) on 16 vCPUs, summing to 7.4 min.", "r²SCAN single point, 9 runs: from 5 s (16 atoms, 100 k-points) to 24 s (32 atoms, 20 k-points, cell with vacuum) on 4 vCPUs (AMD EPYC), summing to 1.9 min.", "r²SCAN single point, 9 runs: from 13 s (48 atoms, 15 k-points, cell with vacuum) to 6.1 min (80 atoms, 77 k-points, cell with vacuum) on 16 vCPUs, summing to 13 min.", "r²SCAN single point (160 atoms, 42 k-points, cell with vacuum): 13 min on 32 vCPUs (AMD EPYC).", "r²SCAN single point with band energies, 3 runs (cell with vacuum): from 41 s (48 atoms, 20 k-points, bands at 29 k-points) to 1.7 min (80 atoms, 15 k-points, bands at 22 k-points) on 16 vCPUs (AMD EPYC), summing to 3.1 min.", "r²SCAN single point with band energies, 2 runs (16 atoms, bands at 1 k-point): 4 s (54 k-points) and 9 s (36 k-points) on 4 vCPUs.", "HSE06 single point with band energies (16 atoms, 36 k-points, bands at 1 k-point): 28 s on 16 vCPUs (AMD EPYC).", "HSE06 single point, 3 runs (cell with vacuum): from 65 s (32 atoms, 6 k-points) to 2.9 min (48 atoms, 6 k-points) on 16 vCPUs (AMD EPYC), summing to 5.2 min.", "Together these used 18 vCPU-hours.", "These runs were for 5 cuts of its faces together."]}}